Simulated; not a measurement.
{"material": "amorphous Ge₂Nb₂O₉ on monolayer WSe₂", "family": "amorphous insulators on monolayer channels", "design": {"channel": "WSe2", "host": "Ge", "guest": "Nb", "share": 0.5, "nitrogen": 0}, "what": "one periodic stack of amorphous Ge₂Nb₂O₉ and monolayer WSe₂, with two interfaces", "formula": "Nb20W12Ge20H8O94Se24", "method": "A stack is periodic, with one perfect trigonal prismatic sheet of 12 formula units between the two faces of a film of the insulator. The film was melted and quenched alone by the learned potential PET-MAD, with every mass set to 25 u, and four hydrogens on each face, which extra anions balance (two H₂O in an oxide). Restraints kept it within 21 Å, the anions apart, and each hydrogen on an anion near its face. That potential, with D3's dispersion, laid the sheet on the film and set the stack's height. Then r²SCAN+rVV10 relaxed its atoms for up to about eight steps at Γ, and r²SCAN at one other k-point lined up the sheet and the film's middle by the potentials at their atoms. The insulator's edges are medians over 6 cells of the glass alone, which PET-MAD quenched and r²SCAN relaxed. They are from PBE0 with 1/ε∞ of exact exchange, in one snapshot of PET-MAD's zero-point and 300 K vibrations. The sheet is cut from the 2H crystal, as r²SCAN+rVV10 relaxes that. Its edges are the free sheet's in HSE06, each moved as spin–orbit coupling moves r²SCAN's. The code is our DFT code, but for the crystal, the spin–orbit shifts and the glass's ε∞, which are VASP's.", "check_against_measurements": {"summary": "This method failed its check, against 20 barriers for holes by photoemission on MoS₂ and WS₂ of one or more layers. A change of insulator was 1.31 eV off (root mean square), where 0.5 was allowed and predicting no change gives 1.28. The values were 1.0 eV off, and the worst, one each of TiO₂ and ZnO, 2.5 eV. Three changes of channel on silica were 0.95 eV off, against 0.57. Six conduction edges by internal photoemission were from 0.4 eV too low to 1.4 eV too high. These figures are from before hydrogen was tethered to the anions in the melt. The channel's gap, which the barrier for electrons subtracts, is unchecked, as are the density, the permittivity and the bonds.", "properties": {}}, "caveats": ["The barriers rest on the dipoles of the film's faces, which the potential and the assumed amount of hydrogen set, and the standard errors leave that out. The potential feels no long-range field, and nothing keeps a film unpolarised. So a stack's barriers are for the film's middle, between faces whose own can differ by 2 eV. An insulator that is grown on a sheet may meet it quite differently, and its screening of the sheet's gap isn't included.", "A stack has a gap if r²SCAN gives it over 0.3 eV at its one k-point. The others are averaged in, and the mean is unsound if they are the majority.", "By our own rule, a cell is partly crystallised if its cations' strongest Bragg peak is over half a perfect crystal's. Glassy ones have 0.15 to 0.4 of it, and some lie between.", "The hybrid's gaps of these glasses can miss those of real films by about 2 eV either way. Silica's is 9.9 eV against a measured 8.9 (Afanas'ev and Stesmans, 2000).", "The quick quench leaves defects in some films, such as molecules of water, or silicon with under four anions."], "this_stack": {"electron_barrier_ev": -0.239, "hole_barrier_ev": 4.704, "r2scan_gap_at_one_k_point_ev": 0.917}, "mean_of_all_stacks": {"electron_barrier_ev": -0.117, "hole_barrier_ev": 4.583, "percent_with_a_gap": 100.0}, "partly_crystallised": false, "strongest_bragg_peak_of_the_cations": 0.243, "closest_pair_across_without_hydrogen": {"atoms": "Se–O", "angstrom": 3.09}, "hydrogens_on_no_anion": 0, "oxygens_with_two_or_more_hydrogens": 0, "quench_ps": 15.3, "structure_from_learned_potential": {"lattice_angstrom": [[11.424, 0.0, 0.0], [-5.712, 9.894, 0.0], [0.0, 0.0, 28.871]], "sites_fractional": [["W", 0.163, 0.6681, 0.0531], ["Se", 0.8282, 0.3341, 0.9963], ["Se", 0.8302, 0.3353, 0.1115], ["W", 0.3297, 0.0023, 0.0543], ["Se", 0.995, 0.6682, 0.9965], ["Se", 0.9974, 0.6675, 0.111], ["W", 0.1635, 0.1686, 0.054], ["Se", 0.8301, 0.8349, 0.9968], ["Se", 0.8289, 0.836, 0.1111], ["W", 0.33, 0.5021, 0.0531], ["Se", 0.9963, 0.1677, 0.9966], ["Se", 0.9961, 0.169, 0.1113], ["W", 0.496, 0.8353, 0.0541], ["Se", 0.1626, 0.5012, 0.9952], ["Se", 0.1632, 0.502, 0.1099], ["W", 0.4964, 0.335, 0.0539], ["Se", 0.1627, 0.0014, 0.9966], ["Se", 0.1627, 0.0019, 0.1119], ["W", 0.6628, 0.6684, 0.0539], ["Se", 0.3297, 0.3343, 0.996], ["Se", 0.33, 0.3363, 0.1112], ["W", 0.8287, 0.0019, 0.0538], ["Se", 0.4975, 0.6697, 0.996], ["Se", 0.4955, 0.6678, 0.1112], ["W", 0.662, 0.1683, 0.0544], ["Se", 0.3301, 0.8362, 0.9964], ["Se", 0.3285, 0.8342, 0.1114], ["W", 0.8292, 0.5011, 0.0539], ["Se", 0.4961, 0.1681, 0.9964], ["Se", 0.4958, 0.1689, 0.112], ["W", 0.9962, 0.8349, 0.0543], ["Se", 0.6629, 0.5016, 0.9962], ["Se", 0.6633, 0.502, 0.1113], ["W", 0.996, 0.3352, 0.0534], ["Se", 0.6621, 0.0024, 0.9968], ["Se", 0.6625, 0.0016, 0.1118], ["O", 0.5007, 0.0479, 0.3083], ["O", 0.4152, 0.7475, 0.4527], ["O", 0.8076, 0.9797, 0.9136], ["O", 0.8208, 0.0395, 0.5189], ["Ge", 0.4174, 0.3602, 0.82], ["O", 0.9804, 0.2674, 0.7924], ["O", 0.9068, 0.8638, 0.5616], ["Nb", 0.4528, 0.046, 0.5295], ["O", 0.8304, 0.0083, 0.6143], ["O", 0.0759, 0.4964, 0.8565], ["Ge", 0.9274, 0.9604, 0.5117], ["O", 0.3724, 0.2641, 0.2549], ["O", 0.1358, 0.0754, 0.3954], ["Ge", 0.7509, 0.6732, 0.2386], ["O", 0.862, 0.2662, 0.666], ["O", 0.2201, 0.4495, 0.6161], ["O", 0.1622, 0.5048, 0.21], ["O", 0.3116, 0.573, 0.5256], ["O", 0.6065, 0.7126, 0.4127], ["O", 0.079, 0.1745, 0.8853], ["Ge", 0.4691, 0.3684, 0.7048], ["O", 0.7171, 0.5658, 0.7709], ["O", 0.2992, 0.287, 0.6847], ["Nb", 0.5889, 0.8291, 0.2793], ["O", 0.6802, 0.7785, 0.2358], ["Nb", 0.127, 0.651, 0.3361], ["Nb", 0.9675, 0.3215, 0.4035], ["O", 0.7644, 0.0807, 0.7407], ["O", 0.5647, 0.4389, 0.8531], ["Nb", 0.8951, 0.0869, 0.8686], ["Ge", 0.2239, 0.0374, 0.8109], ["Nb", 0.9158, 0.2386, 0.7266], ["Nb", 0.1547, 0.1119, 0.6981], ["Ge", 0.4215, 0.7436, 0.5121], ["O", 0.7468, 0.996, 0.4238], ["Ge", 0.3949, 0.6152, 0.8023], ["O", 0.5908, 0.8068, 0.53], ["O", 0.3203, 0.6919, 0.6654], ["Nb", 0.0462, 0.9368, 0.3552], ["O", 0.8489, 0.2585, 0.4575], ["Ge", 0.7638, 0.8513, 0.419], ["Ge", 0.9986, 0.7587, 0.849], ["O", 0.2887, 0.0025, 0.4983], ["O", 0.8369, 0.2208, 0.8702], ["O", 0.3906, 0.5227, 0.2579], ["O", 0.5645, 0.8164, 0.6221], ["O", 0.291, 0.293, 0.339], ["O", 0.3413, 0.0115, 0.226], ["O", 0.0882, 0.8044, 0.3636], ["Nb", 0.6719, 0.9454, 0.5769], ["O", 0.2891, 0.7106, 0.3749], ["Nb", 0.4227, 0.6707, 0.395], ["O", 0.3252, 0.7117, 0.8237], ["O", 0.6175, 0.5091, 0.225], ["O", 0.5709, 0.4877, 0.3183], ["Nb", 0.7545, 0.6682, 0.7115], ["Ge", 0.4849, 0.4391, 0.2667], ["O", 0.6185, 0.0683, 0.5766], ["Ge", 0.2141, 0.4584, 0.2603], ["Ge", 0.23, 0.5812, 0.7103], ["Ge", 0.9837, 0.5936, 0.7468], ["Ge", 0.3764, 0.9299, 0.2704], ["O", 0.226, 0.794, 0.2906], ["O", 0.5712, 0.5383, 0.6927], ["O", 0.1091, 0.3218, 0.4443], ["O", 0.4729, 0.2254, 0.5224], ["O", 0.3057, 0.1945, 0.8405], ["O", 0.5704, 0.719, 0.8057], ["Ge", 0.2201, 0.2083, 0.2878], ["O", 0.3204, 0.9619, 0.7976], ["Ge", 0.7262, 0.5345, 0.829], ["O", 0.8297, 0.9744, 0.816], ["O", 0.1537, 0.0585, 0.7598], ["Nb", 0.2086, 0.4073, 0.5558], ["O", 0.502, 0.985, 0.6744], ["Nb", 0.2122, 0.2869, 0.3992], ["O", 0.3344, 0.4863, 0.3974], ["O", 0.1716, 0.5288, 0.3055], ["Ge", 0.9029, 0.9045, 0.62], ["Nb", 0.6973, 0.1776, 0.3109], ["Nb", 0.4366, 0.0953, 0.6544], ["O", 0.7717, 0.5519, 0.3886], ["O", 0.7957, 0.4294, 0.8383], ["O", 0.9998, 0.5303, 0.6206], ["O", 0.0221, 0.1612, 0.7083], ["O", 0.569, 0.9578, 0.8078], ["O", 0.0946, 0.0798, 0.5047], ["O", 0.2821, 0.0378, 0.6864], ["O", 0.3806, 0.9245, 0.885], ["O", 0.5091, 0.7353, 0.3324], ["O", 0.3869, 0.062, 0.5938], ["O", 0.035, 0.497, 0.3897], ["O", 0.8799, 0.7172, 0.1979], ["Nb", 0.9193, 0.3675, 0.8288], ["Nb", 0.015, 0.3911, 0.6283], ["O", 0.0603, 0.0019, 0.6466], ["O", 0.6852, 0.3323, 0.3112], ["O", 0.5358, 0.279, 0.6753], ["O", 0.8112, 0.2365, 0.2575], ["O", 0.0909, 0.7193, 0.8894], ["O", 0.8035, 0.7605, 0.6522], ["O", 0.3365, 0.5547, 0.7464], ["O", 0.8205, 0.6953, 0.2936], ["Ge", 0.4848, 0.8232, 0.6718], ["O", 0.051, 0.2509, 0.3634], ["O", 0.799, 0.2182, 0.3638], ["O", 0.5866, 0.0593, 0.486], ["O", 0.903, 0.6354, 0.7046], ["O", 0.1556, 0.664, 0.7371], ["O", 0.2821, 0.2955, 0.5482], ["O", 0.4596, 0.8484, 0.2451], ["Nb", 0.2934, 0.1745, 0.5018], ["O", 0.8268, 0.6806, 0.8634], ["O", 0.1336, 0.2798, 0.2598], ["O", 0.9483, 0.5645, 0.3151], ["O", 0.3771, 0.8511, 0.5393], ["O", 0.0979, 0.4235, 0.6941], ["Nb", 0.6779, 0.8933, 0.7748], ["O", 0.7875, 0.8217, 0.7426], ["O", 0.0849, 0.9352, 0.8467], ["O", 0.9069, 0.4168, 0.7579], ["O", 0.7084, 0.9972, 0.298], ["Ge", 0.748, 0.0903, 0.4714], ["O", 0.9961, 0.6851, 0.7966], ["O", 0.4491, 0.3268, 0.7636], ["O", 0.3254, 0.2629, 0.4465], ["O", 0.118, 0.0342, 0.2968], ["O", 0.8636, 0.8763, 0.3695], ["O", 0.0205, 0.3289, 0.5634], ["O", 0.3418, 0.4589, 0.8302], ["O", 0.8605, 0.8481, 0.4658], ["Nb", 0.759, 0.5252, 0.3303], ["Ge", 0.4047, 0.8901, 0.827], ["O", 0.5572, 0.8156, 0.7227], ["H", 0.369, 0.1044, 0.2344], ["H", 0.858, 0.1887, 0.2496], ["H", 0.1403, 0.5738, 0.2175], ["H", 0.9654, 0.7623, 0.2139], ["H", 0.4296, 0.9024, 0.9073], ["H", 0.095, 0.5832, 0.871], ["H", 0.1638, 0.1976, 0.8702], ["H", 0.1825, 0.7951, 0.8934]]}, "structure_after_r2scan": {"lattice_angstrom": [[11.424, 0.0, 0.0], [-5.712, 9.894, 0.0], [0.0, 0.0, 28.871]], "sites_fractional": [["W", 0.0784, 0.619, 0.0505], ["Se", 0.7451, 0.2856, 0.9929], ["Se", 0.7451, 0.2862, 0.109], ["W", 0.2458, 0.9533, 0.0509], ["Se", 0.9113, 0.6192, 0.9929], ["Se", 0.9119, 0.6181, 0.1083], ["W", 0.0798, 0.1201, 0.051], ["Se", 0.746, 0.7859, 0.9932], ["Se", 0.7454, 0.7853, 0.109], ["W", 0.2455, 0.4531, 0.0508], ["Se", 0.9121, 0.1199, 0.9941], ["Se", 0.9124, 0.1197, 0.1089], ["W", 0.4123, 0.786, 0.0511], ["Se", 0.0784, 0.4522, 0.9927], ["Se", 0.0783, 0.4528, 0.1084], ["W", 0.4124, 0.2865, 0.0508], ["Se", 0.0787, 0.9528, 0.993], ["Se", 0.0796, 0.9534, 0.1087], ["W", 0.5792, 0.6194, 0.0509], ["Se", 0.2458, 0.2865, 0.993], ["Se", 0.2461, 0.287, 0.1089], ["W", 0.7451, 0.9519, 0.0512], ["Se", 0.4126, 0.6198, 0.993], ["Se", 0.4128, 0.6193, 0.1088], ["W", 0.5787, 0.1195, 0.051], ["Se", 0.246, 0.7865, 0.9932], ["Se", 0.2449, 0.7857, 0.1087], ["W", 0.7449, 0.4521, 0.0507], ["Se", 0.4124, 0.1198, 0.993], ["Se", 0.4122, 0.12, 0.1087], ["W", 0.9122, 0.7859, 0.0511], ["Se", 0.5788, 0.4529, 0.9928], ["Se", 0.5788, 0.4526, 0.1087], ["W", 0.9117, 0.2866, 0.051], ["Se", 0.5789, 0.9527, 0.9935], ["Se", 0.5787, 0.9527, 0.1091], ["O", 0.5253, 0.0832, 0.3104], ["O", 0.4309, 0.7642, 0.454], ["O", 0.7514, 0.9521, 0.908], ["O", 0.8517, 0.0598, 0.5212], ["Ge", 0.4209, 0.3551, 0.8233], ["O", 0.9904, 0.2668, 0.7898], ["O", 0.9222, 0.8714, 0.5623], ["Nb", 0.486, 0.0687, 0.5333], ["O", 0.8444, 0.0111, 0.6168], ["O", 0.089, 0.4876, 0.8553], ["Ge", 0.95, 0.9724, 0.5131], ["O", 0.4202, 0.3057, 0.2568], ["O", 0.157, 0.0953, 0.3934], ["Ge", 0.8004, 0.7198, 0.241], ["O", 0.8813, 0.2721, 0.6646], ["O", 0.2405, 0.4514, 0.6167], ["O", 0.2244, 0.5434, 0.2042], ["O", 0.3451, 0.594, 0.5296], ["O", 0.6305, 0.7367, 0.4162], ["O", 0.0498, 0.1343, 0.8954], ["Ge", 0.4795, 0.3628, 0.708], ["O", 0.718, 0.5552, 0.7699], ["O", 0.3119, 0.2773, 0.685], ["Nb", 0.6208, 0.8625, 0.2825], ["O", 0.7193, 0.8162, 0.2415], ["Nb", 0.1597, 0.6787, 0.3348], ["Nb", 0.9966, 0.3438, 0.4031], ["O", 0.7786, 0.0755, 0.7374], ["O", 0.5735, 0.4283, 0.8535], ["Nb", 0.8738, 0.0678, 0.8718], ["Ge", 0.2326, 0.0346, 0.8137], ["Nb", 0.9301, 0.2359, 0.725], ["Nb", 0.1667, 0.1044, 0.6996], ["Ge", 0.4517, 0.7626, 0.5126], ["O", 0.7794, 0.0209, 0.426], ["Ge", 0.4067, 0.6164, 0.8054], ["O", 0.6239, 0.8281, 0.5268], ["O", 0.3397, 0.686, 0.6665], ["Nb", 0.0693, 0.9595, 0.3516], ["O", 0.882, 0.2828, 0.4593], ["Ge", 0.7909, 0.8727, 0.4194], ["Ge", 0.0048, 0.7528, 0.8485], ["O", 0.3188, 0.0173, 0.502], ["O", 0.8364, 0.2152, 0.8667], ["O", 0.4368, 0.5646, 0.2593], ["O", 0.5735, 0.8211, 0.6167], ["O", 0.3287, 0.317, 0.3415], ["O", 0.3663, 0.0423, 0.228], ["O", 0.1151, 0.8325, 0.3627], ["Nb", 0.6937, 0.9602, 0.5765], ["O", 0.3151, 0.7322, 0.3752], ["Nb", 0.4481, 0.6916, 0.396], ["O", 0.3379, 0.7137, 0.8265], ["O", 0.6709, 0.5521, 0.2286], ["O", 0.6125, 0.5343, 0.3205], ["Nb", 0.7621, 0.6651, 0.7119], ["Ge", 0.5317, 0.4815, 0.2676], ["O", 0.65, 0.0901, 0.5804], ["Ge", 0.2599, 0.4964, 0.2575], ["Ge", 0.2436, 0.5786, 0.7112], ["Ge", 0.994, 0.5934, 0.746], ["Ge", 0.406, 0.9628, 0.2715], ["O", 0.2561, 0.8271, 0.292], ["O", 0.5782, 0.5302, 0.6926], ["O", 0.1365, 0.337, 0.4452], ["O", 0.4982, 0.2419, 0.5257], ["O", 0.3069, 0.1905, 0.8438], ["O", 0.5828, 0.7187, 0.8045], ["Ge", 0.2637, 0.2428, 0.2881], ["O", 0.3308, 0.9615, 0.8002], ["Ge", 0.7319, 0.5303, 0.8283], ["O", 0.8375, 0.9746, 0.8149], ["O", 0.1646, 0.0546, 0.7616], ["Nb", 0.2333, 0.423, 0.5553], ["O", 0.5141, 0.9739, 0.6786], ["Nb", 0.2396, 0.3046, 0.3997], ["O", 0.3617, 0.5072, 0.399], ["O", 0.2049, 0.5622, 0.3012], ["Ge", 0.913, 0.9031, 0.6213], ["Nb", 0.7203, 0.2119, 0.3132], ["Nb", 0.4535, 0.0898, 0.6596], ["O", 0.8143, 0.6015, 0.3911], ["O", 0.8159, 0.4381, 0.8374], ["O", 0.034, 0.5436, 0.6248], ["O", 0.0356, 0.1576, 0.707], ["O", 0.5718, 0.949, 0.7969], ["O", 0.1187, 0.0884, 0.5062], ["O", 0.2929, 0.0288, 0.6877], ["O", 0.4303, 0.9477, 0.8845], ["O", 0.541, 0.7667, 0.3358], ["O", 0.4178, 0.077, 0.5978], ["O", 0.0669, 0.5187, 0.3897], ["O", 0.924, 0.7748, 0.1982], ["Nb", 0.9297, 0.3652, 0.8275], ["Nb", 0.0369, 0.3968, 0.6282], ["O", 0.0704, 0.9931, 0.6483], ["O", 0.7149, 0.3689, 0.3185], ["O", 0.5498, 0.2692, 0.6837], ["O", 0.8164, 0.2671, 0.2563], ["O", 0.088, 0.7015, 0.8883], ["O", 0.8089, 0.7582, 0.6523], ["O", 0.3467, 0.5552, 0.7497], ["O", 0.8727, 0.7406, 0.2959], ["Ge", 0.505, 0.8166, 0.6703], ["O", 0.0861, 0.2796, 0.3627], ["O", 0.8305, 0.2457, 0.3649], ["O", 0.6218, 0.0844, 0.49], ["O", 0.9083, 0.6311, 0.7042], ["O", 0.165, 0.6625, 0.7342], ["O", 0.3044, 0.3097, 0.5477], ["O", 0.4909, 0.8809, 0.2486], ["Nb", 0.3169, 0.1858, 0.5029], ["O", 0.8318, 0.6811, 0.86], ["O", 0.1806, 0.3183, 0.2609], ["O", 0.9791, 0.5896, 0.317], ["O", 0.4161, 0.8734, 0.5423], ["O", 0.1172, 0.4186, 0.6944], ["Nb", 0.6924, 0.8899, 0.772], ["O", 0.8119, 0.8187, 0.7457], ["O", 0.0951, 0.9295, 0.8493], ["O", 0.9184, 0.4172, 0.7568], ["O", 0.7343, 0.0327, 0.3009], ["Ge", 0.7827, 0.1154, 0.4736], ["O", 0.0112, 0.6926, 0.7941], ["O", 0.4454, 0.3194, 0.7663], ["O", 0.3498, 0.2719, 0.4477], ["O", 0.1554, 0.068, 0.2961], ["O", 0.8871, 0.9019, 0.3692], ["O", 0.0452, 0.349, 0.5618], ["O", 0.3553, 0.4622, 0.8341], ["O", 0.8858, 0.8653, 0.4661], ["Nb", 0.7975, 0.5671, 0.3334], ["Ge", 0.4214, 0.893, 0.8275], ["O", 0.5948, 0.8014, 0.7149], ["H", 0.4128, 0.1398, 0.232], ["H", 0.8482, 0.2107, 0.2431], ["H", 0.1513, 0.5624, 0.2068], ["H", 0.0127, 0.8305, 0.2114], ["H", 0.4911, 0.9342, 0.9044], ["H", 0.1072, 0.5724, 0.871], ["H", 0.1381, 0.1581, 0.8836], ["H", 0.16, 0.7756, 0.9054]]}, "definitions": "The barrier for holes is the channel's valence edge less the insulator's, and that for electrons is the insulator's conduction edge less the channel's. By our own rule, the glass's valence edge passes over one filled level for every 20 anions, which in oxides usually puts it 0.2 to 0.7 eV under the highest, and with nitrogen can put it further. Its conduction edge passes over up to as many empty levels that are spread over fewer than ten atoms.", "run_times": ["r²SCAN and HSE06 on the channel in our DFT code, 2 runs (3 to 12 atoms): 24 to 45 s each on 16 vCPUs (AMD EPYC, Intel Xeon).", "melt, quench and vibrations of the glass with PET-MAD, 6 runs (104 atoms): 2,745 to 3,048 s each on 4 vCPUs (AMD EPYC).", "r²SCAN relaxation of the glass in our DFT code, 6 runs (104 atoms): 294 to 513 s each on 16 vCPUs (AMD EPYC, Intel Xeon).", "levels of the glass in our DFT code, once with HSE06 and twice with dielectric-dependent PBE0, 6 runs (104 atoms): 344 to 801 s each on 16 vCPUs (AMD EPYC).", "melt and quench of the film with PET-MAD, 16 runs (142 atoms): 1,594 to 2,829 s each on 4 vCPUs (AMD EPYC).", "relaxation of the sheet on the film with PET-MAD and D3, 16 runs (178 atoms): 374 to 733 s each on 4 vCPUs (AMD EPYC).", "r²SCAN+rVV10 relaxation of the stack in our DFT code, 16 runs (178 atoms): 95 to 278 s each on 16 vCPUs (AMD EPYC, Intel Xeon)."]}